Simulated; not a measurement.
{"series": "Core levels after adsorption of compounds of Ti on bare monoclinic ZrO₂(-111)", "what_changes": "the ligands", "about": "These values are gathered from the members' own records, and the series may have further members that aren't given here. A pair of members is compared in the methods that have both. The methods disagree on it if two put it in opposite orders, each by more than any stated margin, and it's otherwise too close to tell if one is within that margin. Signs are counted likewise. A percentage is null where the mean size is within the margin. Agreement between methods doesn't show that they're right.", "quantities": [{"quantity": "Ti 2p3/2 binding energy from the clean face's vacuum level, in eV", "methods_and_checks": ["Plane-wave PAW DFT in VASP 6.6.1, as the difference of total energies with and without a core hole, corrected on a surface for the hole's periodic images. Each functional takes the same structure, which r²SCAN+rVV10 in our DFT code relaxed, mostly from a learned potential's proposal. Each element's binding energies are tied to one measured line, so the functionals' agreement on their size shows little, and it's their changes between members that test them. The runs have a frozen core, and on our test molecules r²SCAN's 2p shifts of Al, Si, P and S were on average 6 to 7% larger than all-electron PySCF's, by up to 0.6 eV, and some metals' were off by as large a share or more. A small shift whose initial- and final-state parts nearly cancel can be off by a larger one. A member with unlike atoms of an element gives the sort that its note names. Unless the quantity names an element, that atom can be of another element from one member to the next, as the one that binds comes first. Outside metals each face has its own zero, its vacuum level, so a change of binding energy between faces includes that of their potentials, and spectra wouldn't show it as it stands. Members can differ in their site and coverage, and their own records have the known errors."], "members": [{"member": "TiCl4", "note": "2p3/2 of Ti in TiCl4, bonded to 4 Cl, and to O of the surface; its own record has a doubt; its sort is unchecked against measurements. Its energy was slow to settle, probably as electrons drifted into a level that the hole pulls down, so every functional's value may include some or all of that transfer.", "r²SCAN": 463.2, "HSE06": 463.4, "PBEsol": 462.8}, {"member": "Ti(NMe2)4", "note": "2p3/2 of Ti in Ti(NMe2)4, bonded to 4 N, and to 2 O of the surface; its sort is unchecked against measurements", "r²SCAN": 461.41, "HSE06": 461.43, "PBEsol": 461.13}], "agreement": {"margin": 0.1, "all methods": {"on_each_member's_sign": {"agree": 2, "disagree": 0}, "on_each_pair's_order": {"agree": 1, "disagree": 0}}, "HSE06 against r²SCAN": {"on_each_member's_sign": {"agree": 2, "disagree": 0}, "on_each_pair's_order": {"agree": 1, "disagree": 0}, "mean_difference": 0.11, "mean_absolute_difference_as_percent_of_the_mean_size": 0.0, "mean_absolute_difference_in_changes_between_members_as_percent_of_their_mean_size": 10.1}, "PBEsol against r²SCAN": {"on_each_member's_sign": {"agree": 2, "disagree": 0}, "on_each_pair's_order": {"agree": 1, "disagree": 0}, "mean_difference": -0.34, "mean_absolute_difference_as_percent_of_the_mean_size": 0.1, "mean_absolute_difference_in_changes_between_members_as_percent_of_their_mean_size": 6.7}}}, {"quantity": "shift of the named atom's line from the free molecule's, in eV", "methods_and_checks": ["Plane-wave PAW DFT in VASP 6.6.1, as the difference of total energies with and without a core hole, corrected on a surface for the hole's periodic images. Each functional takes the same structure, which r²SCAN+rVV10 in our DFT code relaxed, mostly from a learned potential's proposal. Each element's binding energies are tied to one measured line, so the functionals' agreement on their size shows little, and it's their changes between members that test them. The runs have a frozen core, and on our test molecules r²SCAN's 2p shifts of Al, Si, P and S were on average 6 to 7% larger than all-electron PySCF's, by up to 0.6 eV, and some metals' were off by as large a share or more. A small shift whose initial- and final-state parts nearly cancel can be off by a larger one. A member with unlike atoms of an element gives the sort that its note names. Unless the quantity names an element, that atom can be of another element from one member to the next, as the one that binds comes first. Outside metals each face has its own zero, its vacuum level, so a change of binding energy between faces includes that of their potentials, and spectra wouldn't show it as it stands. Members can differ in their site and coverage, and their own records have the known errors."], "members": [{"member": "TiCl4", "note": "2p3/2 of Ti in TiCl4, bonded to 4 Cl, and to O of the surface; counted from free TiCl4's Ti bonded to 4 Cl; its own record has a doubt; its sort is unchecked against measurements. Its energy was slow to settle, probably as electrons drifted into a level that the hole pulls down, so every functional's value may include some or all of that transfer.", "r²SCAN": -1.76, "HSE06": -1.56, "PBEsol": -1.75}, {"member": "Ti(NMe2)4", "note": "2p3/2 of Ti in Ti(NMe2)4, bonded to 4 N, and to 2 O of the surface; counted from free Ti(NMe2)4's Ti bonded to 4 N; its sort is unchecked against measurements", "r²SCAN": 0.84, "HSE06": 0.86, "PBEsol": 0.83}], "agreement": {"margin": 0.1, "all methods": {"on_each_member's_sign": {"agree": 2, "disagree": 0}, "on_each_pair's_order": {"agree": 1, "disagree": 0}}, "HSE06 against r²SCAN": {"on_each_member's_sign": {"agree": 2, "disagree": 0}, "on_each_pair's_order": {"agree": 1, "disagree": 0}, "mean_difference": 0.11, "mean_absolute_difference_as_percent_of_the_mean_size": 8.5, "mean_absolute_difference_in_changes_between_members_as_percent_of_their_mean_size": 6.9}, "PBEsol against r²SCAN": {"on_each_member's_sign": {"agree": 2, "disagree": 0}, "on_each_pair's_order": {"agree": 1, "disagree": 0}, "mean_difference": 0.0, "mean_absolute_difference_as_percent_of_the_mean_size": 0.8, "mean_absolute_difference_in_changes_between_members_as_percent_of_their_mean_size": 0.8}}}, {"quantity": "shift from the substrate's own line, of a surface atom that the species has changed, in eV", "methods_and_checks": ["Plane-wave PAW DFT in VASP 6.6.1, as the difference of total energies with and without a core hole, corrected on a surface for the hole's periodic images. Each functional takes the same structure, which r²SCAN+rVV10 in our DFT code relaxed, mostly from a learned potential's proposal. Each element's binding energies are tied to one measured line, so the functionals' agreement on their size shows little, and it's their changes between members that test them. The runs have a frozen core, and on our test molecules r²SCAN's 2p shifts of Al, Si, P and S were on average 6 to 7% larger than all-electron PySCF's, by up to 0.6 eV, and some metals' were off by as large a share or more. A small shift whose initial- and final-state parts nearly cancel can be off by a larger one. A member with unlike atoms of an element gives the sort that its note names. Unless the quantity names an element, that atom can be of another element from one member to the next, as the one that binds comes first. Outside metals each face has its own zero, its vacuum level, so a change of binding energy between faces includes that of their potentials, and spectra wouldn't show it as it stands. Members can differ in their site and coverage, and their own records have the known errors."], "members": [{"member": "TiCl4", "note": "3d5/2 of surface Zr bonded to 6 O, and to Cl of the species; its sort is unchecked against measurements", "r²SCAN": 0.08, "HSE06": 0.09, "PBEsol": 0.06}, {"member": "Ti(NMe2)4", "note": "3d5/2 of surface Zr bonded to 6 O, and to N of the species; its sort is unchecked against measurements", "r²SCAN": -0.31, "HSE06": -0.32, "PBEsol": -0.31}], "agreement": {"margin": 0.1, "all methods": {"on_each_member's_sign": {"agree": 1, "disagree": 0, "too_close_to_tell": 1}, "on_each_pair's_order": {"agree": 1, "disagree": 0}}, "HSE06 against r²SCAN": {"on_each_member's_sign": {"agree": 1, "disagree": 0, "too_close_to_tell": 1}, "on_each_pair's_order": {"agree": 1, "disagree": 0}, "mean_difference": 0.0, "mean_absolute_difference_as_percent_of_the_mean_size": 5.1, "mean_absolute_difference_in_changes_between_members_as_percent_of_their_mean_size": 5.1}, "PBEsol against r²SCAN": {"on_each_member's_sign": {"agree": 1, "disagree": 0, "too_close_to_tell": 1}, "on_each_pair's_order": {"agree": 1, "disagree": 0}, "mean_difference": -0.01, "mean_absolute_difference_as_percent_of_the_mean_size": 5.1, "mean_absolute_difference_in_changes_between_members_as_percent_of_their_mean_size": 5.1}}}]}